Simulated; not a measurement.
{"formula": "CsNbB2O6", "space_group": "Pmn2_1", "property": "the band gap in the modified Becke–Johnson potential, a semilocal stand-in for a hybrid", "method": {"name": "the mBJ potential, starting from the crystal as relaxed in r²SCAN", "program": "VASP 6.6.1", "run_in": "mBJ", "in_general": "Tran and Blaha's potential (2009) is made for gaps. It is self-consistent on the ground state's structure and magnetic order, without spin–orbit coupling. In our tests against measured gaps, it erred by 0.2 eV without bias for 29 common s–p semiconductors, where r²SCAN was 0.55 too low. mBJ averaged 0.7 too low for wide-gap insulators, 0.4 for empty d shells and 1.3 for copper(I). Open d shells can be far off. VASP gives the potential and its levels, and our own scripts find the band edges.", "caveats": ["The authors of mBJ fitted its two parameters to the measured band gaps of 23 solids, and this crystal may have been among them."]}, "structure": {"cell": {"a": 7.579, "b": 3.996, "c": 9.766}, "sites": [["Cs", "2a", 0, 0.0305, 0], ["Nb", "2a", 0, 0.3859, 0.3897], ["B", "4b", 0.1632, 0.5111, 0.678], ["O", "2a", 0, 0.5346, 0.7439], ["O", "2a", 0, 0.937, 0.3889], ["O", "4b", 0.1765, 0.4408, 0.5429], ["O", "4b", 0.191, 0.4346, 0.2551]], "relaxed_in": "r²SCAN", "starting_structure": "a measured one from the Crystallography Open Database"}, "values": {"band_gap_in_mBJ_in_eV": 4.22, "excess_of_the_least_direct_gap_over_the_band_gap_in_mBJ_in_eV": 0.23}, "notes_on_the_results": {"notes": ["Band gap in mBJ, by VASP, on the structure that r²SCAN gave: 4.22 eV, indirect, from the zone-boundary point k = (0, 0.5, 0) to Γ. The least direct gap is 4.45 eV, at Γ. Here k is in the reciprocal axes of the conventional cell.", "The potential's strength c, which follows from the cell's mean of |∇ρ|/ρ, is 1.42. Becke and Johnson's own potential has c = 1.", "Band gap in r²SCAN itself, by our DFT code in the ground state: 3.81 eV, indirect, from the zone-boundary point k = (0, 0.5, 0) to Γ."]}, "run_times": {"this_calculation": ["VASP, mBJ ground state and band-edge search (20 atoms, 36 k-points): 4.6 min on 16 vCPUs (AMD EPYC)."]}}